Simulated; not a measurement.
{"formula": "Ca2Co2As2N", "space_group": "C2/m", "property": "altermagnetism and spin splitting", "method": {"name": "r²SCAN", "program": "dft", "known_error": "Its classing of a given order agreed with a second analysis for all 137 antiferromagnets in our tests, so it is as sure as the calculated order and structure."}, "notes": ["In the calculated order, spins are opposed in half of the Co–Co pairs at 2.85 Å and in all at 3.57 Å. The real crystal's pattern can be another.", "The remaining notes are on the crystal's structure and ground state.", "A non-collinear magnetic order, of which none was calculated, may be lower.", "r²SCAN can give a metal moments that are too large, or that the real one lacks, and can choose the wrong order."], "caution": "The crystal's structure or ground state is in some doubt; see the notes after the results.", "values": {"is_altermagnet": false, "largest_spin_moment_within_a_sphere_μB": 1.37}, "structure": {"cell": {"a": 10.981, "b": 3.791, "c": 6.823, "beta": 123.73}, "sites": [["Ca", "4i", 0.4456, 0, 0.7101], ["Co", "4i", 0.1809, 0, 0.0633], ["As", "4i", 0.1789, 0, 0.7166], ["N", "2a", 0, 0, 0]], "relaxed_in": "r²SCAN", "starting_structure": "a calculated one from the Alexandria database"}, "ground_state": {"method": "r²SCAN", "program": "dft", "energy_above_hull_meV_per_atom": 9, "magnetic_order": "antiferromagnetic"}, "notes_on_the_results": {"notes": ["It isn't an altermagnet, since a translation takes one spin's atoms to the other's, which makes the two spins' bands the same at every k-point. None of the orders that were searched is one.", "The remaining notes are on the crystal's structure and ground state.", "In its magnetic order, a distortion strains the crystal by up to 0.8% and shifts atoms by up to 0.04 Å, which is averaged out in the structure that is given."]}}